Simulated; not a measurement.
{"formula": "HfRh4In3", "space_group": "I4/mmm", "property": "orbital make-up of the electronic states", "method": {"name": "r²SCAN, with Löwdin's projections of the states", "program": "our DFT code", "known_error": "In our tests on 61 crystals, our DFT code and VASP agreed within 0.05 eV on a centre and 1 point on a share nine times in ten, but another choice of orbitals often changes a share by 10 to 60% of itself, and typically moves a centre by 0.1 eV, or by 0.3 for an early metal's d and 0.7 for a metal's p."}, "notes": ["Our DFT code projects the states on free atoms' orbitals, made orthogonal by Löwdin's method, and our own script averages over energy, so counts and shares are approximate.", "A shell's centre is the mean energy of the middle 80% of its filled states, over all its element's atoms, and its marks are the means around their 10% and 90% points. Its count includes its share of the bonds, so a formally empty shell has one too.", "Energies are from the Fermi level, and states are counted down to −12 eV, or −17 for Hf 5d, In 5s and In 5p. A shell may have gaps between its marks, so its centre is a mean and needn't be a level. Weight in a distant band can pull a mark far out, and the centre too.", "Densities of states are of both spins, and are converged to about 5%, except beside narrow peaks and in dips. Those at the Fermi level are averaged over about 0.1 eV, so beside a steep edge they take in its tail.", "The rest of the states lies in shells that aren't named, such as most elements' outer s, or in no orbital, as between the atoms. Most metals' empty p shells aren't projected on, so their neighbours' counts and shares take in part of that weight.", "These states are calculated without spin–orbit coupling, which would split Hf 5d and In 5p."], "structure": {"cell": {"a": 4.378, "c": 13.824}, "sites": [["Hf", "2a", 0, 0, 0], ["Rh", "8g", 0, 0.5, 0.1234], ["In", "2b", 0, 0, 0.5], ["In", "4e", 0, 0, 0.2506]], "relaxed_in": "r²SCAN", "starting_structure": "a calculated one from the Alexandria database"}, "values": {"filled_shells": {"Hf 5d": {"electrons_per_atom": 2.8, "centre_eV": -3.25, "lower_mark_eV": -5.9, "upper_mark_eV": -1.0}, "Rh 4d": {"electrons_per_atom": 8.4, "centre_eV": -2.65, "lower_mark_eV": -4.4, "upper_mark_eV": -1.3}, "In 5s": {"electrons_per_atom": 1.0, "centre_eV": -6.92, "lower_mark_eV": -9.0, "upper_mark_eV": -3.4}, "In 5p": {"electrons_per_atom": 2.1, "centre_eV": -3.92, "lower_mark_eV": -7.3, "upper_mark_eV": -1.2}}, "states_at_the_fermi_level_per_eV_per_atom": 0.37, "mean_states_per_eV_per_atom_in_ranges_from_the_fermi_level": {"−1.5 to 0 eV": 0.52, "−0.3 to 0 eV": 0.34, "0 to 0.3 eV": 0.38, "0 to 1.5 eV": 0.42}, "shares_at_the_fermi_level_percent": {"Rh 4d": 53, "In 5p": 22, "Hf 5d": 15, "In 5s": 3, "the rest": 7}, "states_at_the_fermi_level_per_eV_per_atom_of_its_element": {"Hf 5d": 0.44, "Rh 4d": 0.4, "In 5s": 0.034, "In 5p": 0.22}}, "ground_state": {"method": "r²SCAN", "program": "our DFT code", "energy_above_hull_meV_per_atom": 0, "magnetic_order": "none"}, "notes_on_the_results": {"notes": ["Within 1.5 eV of the Fermi level the density of states, per eV and atom and averaged over about 0.1 eV, is highest (1.42) at the lower end of that range. Within 1.5 eV of the Fermi level it is lowest (0.20) at +0.45 eV."]}, "run_times": {"this_property": ["Our DFT code, r²SCAN single point with density of states (8 atoms, 9×9×9 k-mesh, 16×16×16 k-mesh for the density of states): 22 s on 16 vCPUs (AMD EPYC)."]}}